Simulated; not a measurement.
{"formula": "Ca2LaAg3", "space_group": "Cmmm", "property": "orbital make-up of the electronic states", "method": {"name": "r²SCAN, with Löwdin's projections of the states", "program": "our DFT code", "known_error": "In our tests on 61 crystals, our DFT code and VASP agreed within 0.05 eV on a centre and 1 point on a share nine times in ten, but another choice of orbitals often changes a share by 10 to 60% of itself, and typically moves a centre by 0.1 eV, or by 0.3 for an early metal's d and 0.7 for a metal's p."}, "notes": ["Our DFT code projects the states on free atoms' orbitals, made orthogonal by Löwdin's method, and our own script averages over energy, so counts and shares are approximate.", "A shell's centre is the mean energy of the middle 80% of its filled states, over all its element's atoms, and its marks are the means around their 10% and 90% points. Its count includes its share of the bonds, so a formally empty shell has one too.", "Energies are from the Fermi level, and states are counted down to −12 eV, or −17 for La 5d. A shell may have gaps between its marks, so its centre is a mean and needn't be a level. Weight in a distant band can pull a mark far out, and the centre too.", "Densities of states are of both spins, and are converged to about 5%, except beside narrow peaks and in dips. Those at the Fermi level are averaged over about 0.1 eV, so beside a steep edge they take in its tail.", "The rest of the states lies in shells that aren't named, such as most elements' outer s, or in no orbital, as between the atoms. Most metals' empty p shells aren't projected on, so their neighbours' counts and shares take in part of that weight.", "The empty d shell of Ca is projected on for the shares, and not for the counts.", "The d shells of Ca and La are wide enough to take in part of the neighbours' states, so their weight in the filled states and at the Fermi level can be too high.", "The f shell of La is empty in the free atom, so its count is mixed in from other states, and its weight in the filled states and at the Fermi level depends much on the projection."], "structure": {"cell": {"a": 5.308, "b": 15.863, "c": 3.691}, "sites": [["Ca", "4i", 0, 0.3313, 0], ["La", "2a", 0, 0, 0], ["Ag", "2c", 0.5, 0, 0.5], ["Ag", "4j", 0, 0.1675, 0.5]], "relaxed_in": "r²SCAN", "starting_structure": "a calculated one from the Alexandria database"}, "values": {"filled_shells": {"La 5d": {"electrons_per_atom": 2.6, "centre_eV": -1.7, "lower_mark_eV": -5.0, "upper_mark_eV": -0.2}, "La 4f": {"electrons_per_atom": 0.1, "centre_eV": -1.74, "lower_mark_eV": -5.2, "upper_mark_eV": -0.1}, "Ag 4d": {"electrons_per_atom": 9.8, "centre_eV": -5.05, "lower_mark_eV": -5.3, "upper_mark_eV": -4.7}}, "states_at_the_fermi_level_per_eV_per_atom": 0.67, "mean_states_per_eV_per_atom_in_ranges_from_the_fermi_level": {"−1.5 to 0 eV": 0.43, "−0.3 to 0 eV": 0.7, "0 to 0.3 eV": 0.7, "0 to 1.5 eV": 0.79}, "shares_at_the_fermi_level_percent": {"La 5d": 31, "Ca 3d": 27, "La 4f": 3, "Ag 4d": 3, "the rest": 36}, "states_at_the_fermi_level_per_eV_per_atom_of_its_element": {"Ca 3d": 0.54, "La 5d": 1.25, "La 4f": 0.14, "Ag 4d": 0.045}}, "ground_state": {"method": "r²SCAN", "program": "our DFT code", "energy_above_hull_meV_per_atom": 25, "magnetic_order": "none"}, "notes_on_the_results": {"notes": ["Within 1.5 eV of the Fermi level the density of states, per eV and atom and averaged over about 0.1 eV, is highest (1.08) at the upper end of that range. Within 1.5 eV of the Fermi level it is lowest (0.18) at −1.25 eV."]}, "run_times": {"this_property": ["Our DFT code, r²SCAN single point with density of states, 2 runs (6 atoms, 490 k-points, 3,042-point k-mesh for the density of states): 15 to 16 s each on 16 vCPUs (AMD EPYC).", "Of these, the runs added for the analysis of the shells (methods run: r²SCAN) used 4.3 vCPU-minutes.", "Of these, the runs added for the analysis of the Fermi level (methods run: r²SCAN) used 4.0 vCPU-minutes.", "A calculation may also rest on runs that weren't added for it."]}}